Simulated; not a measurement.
{"material": "amorphous Si₀.₆Al₀.₄O₁.₅₄N₀.₁₇ on 4H-SiC", "family": "amorphous insulators on GaN and silicon carbide", "design": {"channel": "4H-SiC", "host": "Si", "guest": "Al", "share": 0.4, "nitrogen": 0.1}, "what": "one periodic stack of amorphous Si₀.₆Al₀.₄O₁.₅₄N₀.₁₇ and 4H-SiC(0001), with two interfaces", "formula": "Al16C120H24N8O72Si144", "method": "Quenched from the melt with the learned potential PET-MAD, and partly relaxed in r²SCAN with the channel's inner planes held. The barriers use this stack's line-up, HSE06 edges for the channel, and dielectric-dependent PBE0 edges for the vibrating glass. The channel is two mirrored halves, whose backs are capped with hydrogen and face each other across a gap.", "check_against_measurements": {"summary": "Barriers for holes were compared with 18 photoemission values from three groups, mostly of simple oxides on GaN. A change of insulator within one group's values was 0.63 eV off, against 1.03 eV for predicting no change, but among the metal oxides alone it was hardly better than predicting no change. Barriers for electrons failed the same check (1.6 eV off, no better than no change), and oxynitrides, the interface's own dipole and the other properties are unchecked.", "properties": {"barrier for holes": {"bar": "missed, with an error in a change of 0.63 eV, where 0.5 was allowed and predicting no change gives 1.03", "least_change_taken_as_resolved": "0.65 eV"}}, "failed": {"barrier for electrons": "an error in a change of 1.63 eV, against a bar of 0.50 and 1.60 for predicting no change"}}, "known_limit": "Against 12 measured cases on GaN and SiC, ten of this method's conduction edges were within about 0.8 eV, as often high as low. MgO's was about 3 eV too low, and that of an oxide of Al and Ti 1.5 eV too high. So a change in the barrier for electrons between insulators was no better than predicting none.", "caveats": ["By our own rule, a cell is partly crystallised if its cations' strongest Bragg peak is over half a perfect crystal's. Glassy ones have 0.15 to 0.4 of it, and some lie between.", "The hybrid's gaps of these glasses can miss those of real films by about 2 eV either way. Silica's is 9.9 eV against a measured 8.9 (Afanas'ev and Stesmans, 2000), and MgO's barriers on GaN are 2.3 eV for holes and 0.1 for electrons, against a measured 1.2 and 2.8 (Supardan and colleagues, 2019)."], "against_photoemission": "This very pair wasn't compared. In the check's SiO₂ on 4H-SiC, the insulator's conduction edge over the channel's valence edge is 0.13 eV above one group's measured value, and the barrier for holes is 0.88 eV above one group's measured value. Nitrogen moves the valence edge, and this design may miss by another amount.", "quench_ps": 13.8, "partly_crystallised": false, "strongest_bragg_peak_of_the_cations": 0.169, "barriers_ev": {"electrons": 1.789, "holes": 2.928}, "r2scan_gap_at_one_k_point_ev": 1.02, "largest_force_left_ev_angstrom": 0.056, "structure_from_learned_potential": {"lattice_angstrom": [[9.228, 5.328, 0.0], [-9.228, 5.328, 0.0], [0.0, 0.0, 45.049]], "sites_fractional": [["Si", 0.9959, 0.5006, 0.6104], ["Si", 0.1674, 0.8334, 0.6085], ["Si", 0.9959, 0.001, 0.6064], ["Si", 0.1636, 0.337, 0.608], ["Si", 0.3321, 0.6688, 0.6094], ["Si", 0.3208, 0.1638, 0.6115], ["Si", 0.5044, 0.5099, 0.6136], ["Si", 0.6651, 0.8376, 0.6051], ["Si", 0.503, 0.0036, 0.6081], ["Si", 0.6649, 0.3373, 0.6107], ["Si", 0.8356, 0.672, 0.6071], ["Si", 0.8299, 0.1692, 0.6087], ["C", 0.1643, 0.6653, 0.5952], ["C", 0.3332, 0.0035, 0.5959], ["C", 0.1633, 0.1691, 0.5941], ["C", 0.3358, 0.5035, 0.5962], ["C", 0.4972, 0.8346, 0.5933], ["C", 0.4938, 0.3351, 0.5985], ["C", 0.666, 0.6687, 0.5942], ["C", 0.8313, 0.0032, 0.5933], ["C", 0.6654, 0.1718, 0.5944], ["C", 0.8319, 0.5024, 0.5951], ["C", 0.0025, 0.836, 0.5936], ["C", 0.9969, 0.336, 0.5947], ["Si", 0.166, 0.6658, 0.5529], ["Si", 0.3335, 0.0012, 0.5531], ["Si", 0.1667, 0.1674, 0.5524], ["Si", 0.3347, 0.5008, 0.5535], ["Si", 0.4991, 0.8333, 0.552], ["Si", 0.4982, 0.3337, 0.5543], ["Si", 0.6656, 0.6658, 0.5524], ["Si", 0.833, 0.0009, 0.5518], ["Si", 0.6664, 0.168, 0.5528], ["Si", 0.8332, 0.5, 0.5529], ["Si", 0.0007, 0.8335, 0.5521], ["Si", 0.9993, 0.3342, 0.5528], ["C", 0.1667, 0.5, 0.5386], ["C", 0.3333, 0.8333, 0.5386], ["C", 0.1667, 1.0, 0.5386], ["C", 0.3333, 0.3333, 0.5386], ["C", 0.5, 0.6667, 0.5386], ["C", 0.5, 0.1667, 0.5386], ["C", 0.6667, 0.5, 0.5386], ["C", 0.8333, 0.8333, 0.5386], ["C", 0.6667, 1.0, 0.5386], ["C", 0.8333, 0.3333, 0.5386], ["C", 0.0, 0.6667, 0.5386], ["C", 0.0, 0.1667, 0.5386], ["Si", 0.1667, 0.5, 0.4965], ["Si", 0.3333, 0.8333, 0.4965], ["Si", 0.1667, 1.0, 0.4965], ["Si", 0.3333, 0.3333, 0.4965], ["Si", 0.5, 0.6667, 0.4965], ["Si", 0.5, 0.1667, 0.4965], ["Si", 0.6667, 0.5, 0.4965], ["Si", 0.8333, 0.8333, 0.4965], ["Si", 0.6667, 1.0, 0.4965], ["Si", 0.8333, 0.3333, 0.4965], ["Si", 0.0, 0.6667, 0.4965], ["Si", 0.0, 0.1667, 0.4965], ["C", 0.1667, 0.6667, 0.4825], ["C", 0.3333, 0.0, 0.4825], ["C", 0.1667, 0.1667, 0.4825], ["C", 0.3333, 0.5, 0.4825], ["C", 0.5, 0.8333, 0.4825], ["C", 0.5, 0.3333, 0.4825], ["C", 0.6667, 0.6667, 0.4825], ["C", 0.8333, 0.0, 0.4825], ["C", 0.6667, 0.1667, 0.4825], ["C", 0.8333, 0.5, 0.4825], ["C", 0.0, 0.8333, 0.4825], ["C", 0.0, 0.3333, 0.4825], ["Si", 0.1667, 0.6667, 0.4406], ["Si", 0.3333, 0.0, 0.4406], ["Si", 0.1667, 0.1667, 0.4406], ["Si", 0.3333, 0.5, 0.4406], ["Si", 0.5, 0.8333, 0.4406], ["Si", 0.5, 0.3333, 0.4406], ["Si", 0.6667, 0.6667, 0.4406], ["Si", 0.8333, 0.0, 0.4406], ["Si", 0.6667, 0.1667, 0.4406], ["Si", 0.8333, 0.5, 0.4406], ["Si", 0.0, 0.8333, 0.4406], ["Si", 0.0, 0.3333, 0.4406], ["C", 1.0, 0.5, 0.4268], ["C", 0.1667, 0.8333, 0.4268], ["C", 0.0, 0.0, 0.4268], ["C", 0.1667, 0.3333, 0.4268], ["C", 0.3333, 0.6667, 0.4268], ["C", 0.3333, 0.1667, 0.4268], ["C", 0.5, 0.5, 0.4268], ["C", 0.6667, 0.8333, 0.4268], ["C", 0.5, 1.0, 0.4268], ["C", 0.6667, 0.3333, 0.4268], ["C", 0.8333, 0.6667, 0.4268], ["C", 0.8333, 0.1667, 0.4268], ["Si", 1.0, 0.5, 0.3848], ["Si", 0.1667, 0.8333, 0.3848], ["Si", 0.0, 0.0, 0.3848], ["Si", 0.1667, 0.3333, 0.3848], ["Si", 0.3333, 0.6667, 0.3848], ["Si", 0.3333, 0.1667, 0.3848], ["Si", 0.5, 0.5, 0.3848], ["Si", 0.6667, 0.8333, 0.3848], ["Si", 0.5, 1.0, 0.3848], ["Si", 0.6667, 0.3333, 0.3848], ["Si", 0.8333, 0.6667, 0.3848], ["Si", 0.8333, 0.1667, 0.3848], ["C", 0.1667, 0.6667, 0.3708], ["C", 0.3333, 0.0, 0.3708], ["C", 0.1667, 0.1667, 0.3708], ["C", 0.3333, 0.5, 0.3708], ["C", 0.5, 0.8333, 0.3708], ["C", 0.5, 0.3333, 0.3708], ["C", 0.6667, 0.6667, 0.3708], ["C", 0.8333, 0.0, 0.3708], ["C", 0.6667, 0.1667, 0.3708], ["C", 0.8333, 0.5, 0.3708], ["C", 0.0, 0.8333, 0.3708], ["C", 0.0, 0.3333, 0.3708], ["H", 0.1667, 0.6667, 0.347], ["H", 0.3333, 0.0, 0.347], ["H", 0.1667, 0.1667, 0.347], ["H", 0.3333, 0.5, 0.347], ["H", 0.5, 0.8333, 0.347], ["H", 0.5, 0.3333, 0.347], ["H", 0.6667, 0.6667, 0.347], ["H", 0.8333, 0.0, 0.347], ["H", 0.6667, 0.1667, 0.347], ["H", 0.8333, 0.5, 0.347], ["H", 0.0, 0.8333, 0.347], ["H", 0.0, 0.3333, 0.347], ["Si", 0.9975, 0.5064, 0.9979], ["Si", 0.1665, 0.8339, 0.0035], ["Si", 0.0004, 0.0033, 0.0018], ["Si", 0.1796, 0.3341, 0.9993], ["Si", 0.3329, 0.6667, 0.0002], ["Si", 0.3326, 0.1619, 0.0022], ["Si", 0.5038, 0.5021, 0.001], ["Si", 0.6675, 0.835, 0.9994], ["Si", 0.4978, 0.9982, 0.0017], ["Si", 0.6617, 0.3302, 0.9998], ["Si", 0.835, 0.669, 0.0014], ["Si", 0.8291, 0.1651, 0.0004], ["C", 0.1649, 0.6648, 0.014], ["C", 0.3338, 0.9989, 0.0166], ["C", 0.168, 0.1662, 0.0152], ["C", 0.3364, 0.5021, 0.014], ["C", 0.4997, 0.8324, 0.0139], ["C", 0.4977, 0.3324, 0.0142], ["C", 0.6683, 0.6687, 0.0139], ["C", 0.8329, 0.0013, 0.0143], ["C", 0.6648, 0.1661, 0.0144], ["C", 0.8308, 0.4983, 0.0137], ["C", 0.9999, 0.8359, 0.0149], ["C", 0.0043, 0.3363, 0.0099], ["Si", 0.1661, 0.6657, 0.0561], ["Si", 0.3337, 1.0, 0.0573], ["Si", 0.167, 0.1668, 0.0566], ["Si", 0.3337, 0.5002, 0.056], ["Si", 0.4999, 0.8331, 0.0559], ["Si", 0.4997, 0.3332, 0.0562], ["Si", 0.6668, 0.6671, 0.056], ["Si", 0.8329, 0.0001, 0.0561], ["Si", 0.6662, 0.1665, 0.0562], ["Si", 0.8329, 0.4994, 0.0558], ["Si", 0.9998, 0.834, 0.0566], ["Si", 0.0011, 0.3344, 0.0547], ["C", 0.1667, 0.5, 0.0697], ["C", 0.3333, 0.8333, 0.0697], ["C", 0.1667, 1.0, 0.0697], ["C", 0.3333, 0.3333, 0.0697], ["C", 0.5, 0.6667, 0.0697], ["C", 0.5, 0.1667, 0.0697], ["C", 0.6667, 0.5, 0.0697], ["C", 0.8333, 0.8333, 0.0697], ["C", 0.6667, 1.0, 0.0697], ["C", 0.8333, 0.3333, 0.0697], ["C", 0.0, 0.6667, 0.0697], ["C", 0.0, 0.1667, 0.0697], ["Si", 0.1667, 0.5, 0.1118], ["Si", 0.3333, 0.8333, 0.1118], ["Si", 0.1667, 1.0, 0.1118], ["Si", 0.3333, 0.3333, 0.1118], ["Si", 0.5, 0.6667, 0.1118], ["Si", 0.5, 0.1667, 0.1118], ["Si", 0.6667, 0.5, 0.1118], ["Si", 0.8333, 0.8333, 0.1118], ["Si", 0.6667, 1.0, 0.1118], ["Si", 0.8333, 0.3333, 0.1118], ["Si", 0.0, 0.6667, 0.1118], ["Si", 0.0, 0.1667, 0.1118], ["C", 0.1667, 0.6667, 0.1258], ["C", 0.3333, 0.0, 0.1258], ["C", 0.1667, 0.1667, 0.1258], ["C", 0.3333, 0.5, 0.1258], ["C", 0.5, 0.8333, 0.1258], ["C", 0.5, 0.3333, 0.1258], ["C", 0.6667, 0.6667, 0.1258], ["C", 0.8333, 0.0, 0.1258], ["C", 0.6667, 0.1667, 0.1258], ["C", 0.8333, 0.5, 0.1258], ["C", 0.0, 0.8333, 0.1258], ["C", 0.0, 0.3333, 0.1258], ["Si", 0.1667, 0.6667, 0.1677], ["Si", 0.3333, 0.0, 0.1677], ["Si", 0.1667, 0.1667, 0.1677], ["Si", 0.3333, 0.5, 0.1677], ["Si", 0.5, 0.8333, 0.1677], ["Si", 0.5, 0.3333, 0.1677], ["Si", 0.6667, 0.6667, 0.1677], ["Si", 0.8333, 0.0, 0.1677], ["Si", 0.6667, 0.1667, 0.1677], ["Si", 0.8333, 0.5, 0.1677], ["Si", 0.0, 0.8333, 0.1677], ["Si", 0.0, 0.3333, 0.1677], ["C", 1.0, 0.5, 0.1815], ["C", 0.1667, 0.8333, 0.1815], ["C", 0.0, 0.0, 0.1815], ["C", 0.1667, 0.3333, 0.1815], ["C", 0.3333, 0.6667, 0.1815], ["C", 0.3333, 0.1667, 0.1815], ["C", 0.5, 0.5, 0.1815], ["C", 0.6667, 0.8333, 0.1815], ["C", 0.5, 1.0, 0.1815], ["C", 0.6667, 0.3333, 0.1815], ["C", 0.8333, 0.6667, 0.1815], ["C", 0.8333, 0.1667, 0.1815], ["Si", 1.0, 0.5, 0.2236], ["Si", 0.1667, 0.8333, 0.2236], ["Si", 0.0, 0.0, 0.2236], ["Si", 0.1667, 0.3333, 0.2236], ["Si", 0.3333, 0.6667, 0.2236], ["Si", 0.3333, 0.1667, 0.2236], ["Si", 0.5, 0.5, 0.2236], ["Si", 0.6667, 0.8333, 0.2236], ["Si", 0.5, 1.0, 0.2236], ["Si", 0.6667, 0.3333, 0.2236], ["Si", 0.8333, 0.6667, 0.2236], ["Si", 0.8333, 0.1667, 0.2236], ["C", 0.1667, 0.6667, 0.2376], ["C", 0.3333, 0.0, 0.2376], ["C", 0.1667, 0.1667, 0.2376], ["C", 0.3333, 0.5, 0.2376], ["C", 0.5, 0.8333, 0.2376], ["C", 0.5, 0.3333, 0.2376], ["C", 0.6667, 0.6667, 0.2376], ["C", 0.8333, 0.0, 0.2376], ["C", 0.6667, 0.1667, 0.2376], ["C", 0.8333, 0.5, 0.2376], ["C", 0.0, 0.8333, 0.2376], ["C", 0.0, 0.3333, 0.2376], ["H", 0.1667, 0.6667, 0.2613], ["H", 0.3333, 0.0, 0.2613], ["H", 0.1667, 0.1667, 0.2613], ["H", 0.3333, 0.5, 0.2613], ["H", 0.5, 0.8333, 0.2613], ["H", 0.5, 0.3333, 0.2613], ["H", 0.6667, 0.6667, 0.2613], ["H", 0.8333, 0.0, 0.2613], ["H", 0.6667, 0.1667, 0.2613], ["H", 0.8333, 0.5, 0.2613], ["H", 0.0, 0.8333, 0.2613], ["H", 0.0, 0.3333, 0.2613], ["O", 0.8196, 0.6578, 0.8648], ["Al", 0.6651, 0.3573, 0.6842], ["O", 0.5742, 0.433, 0.701], ["Al", 0.1859, 0.6612, 0.8401], ["O", 0.998, 0.4962, 0.7565], ["O", 0.7651, 0.7877, 0.6905], ["O", 0.8368, 0.1434, 0.8094], ["O", 0.3448, 0.9789, 0.8178], ["O", 0.0845, 0.6733, 0.6937], ["O", 0.507, 0.5021, 0.9643], ["O", 0.1587, 0.3428, 0.6435], ["O", 0.485, 0.7862, 0.9157], ["O", 0.5483, 0.2389, 0.7919], ["O", 0.3278, 0.1309, 0.9657], ["Si", 0.842, 0.4112, 0.74], ["O", 0.5796, 0.654, 0.8477], ["O", 0.1141, 0.2594, 0.8193], ["Si", 0.4817, 0.5032, 0.6888], ["N", 0.5443, 0.5573, 0.6519], ["Al", 0.6486, 0.8101, 0.7147], ["O", 0.8535, 0.682, 0.9655], ["O", 0.4749, 0.0621, 0.741], ["O", 0.7319, 0.4525, 0.7558], ["O", 0.2956, 0.9551, 0.918], ["O", 0.7811, 0.6459, 0.8095], ["Si", 0.0874, 0.319, 0.8492], ["Si", 0.381, 0.4122, 0.9404], ["O", 0.089, 0.9434, 0.8307], ["N", 0.2017, 0.8165, 0.8661], ["Si", 0.5833, 0.1454, 0.7681], ["O", 0.0081, 0.0248, 0.9652], ["O", 0.0047, 0.7447, 0.9143], ["Al", 0.7184, 0.1062, 0.6758], ["O", 0.7406, 0.7353, 0.9138], ["O", 0.6262, 0.7983, 0.7995], ["O", 0.2742, 0.1388, 0.6476], ["Si", 0.8708, 0.7699, 0.8921], ["O", 0.4428, 0.3286, 0.9169], ["O", 0.6627, 0.8344, 0.6429], ["Al", 0.8579, 0.1404, 0.738], ["O", 0.9553, 0.936, 0.883], ["O", 0.101, 0.9345, 0.6884], ["O", 0.3451, 0.6836, 0.6455], ["O", 0.8357, 0.6937, 0.6433], ["O", 0.9242, 0.1959, 0.8667], ["O", 0.085, 0.1638, 0.6875], ["Si", 0.3847, 0.8675, 0.7985], ["Al", 0.0911, 0.6636, 0.7732], ["Al", 0.0083, 0.1153, 0.889], ["O", 0.7534, 0.2317, 0.7538], ["O", 0.9769, 0.742, 0.7694], ["Al", 0.3073, 0.226, 0.888], ["O", 0.2779, 0.7855, 0.7716], ["O", 0.4983, 0.6401, 0.7078], ["O", 0.7332, 0.9499, 0.7472], ["O", 0.823, 0.164, 0.6441], ["O", 0.5915, 0.1669, 0.6906], ["O", 0.2009, 0.6683, 0.9155], ["Si", 0.6756, 0.0635, 0.8193], ["O", 0.1711, 0.8285, 0.6443], ["Si", 0.1564, 0.3338, 0.6792], ["N", 0.7121, 0.2132, 0.9094], ["Si", 0.486, 0.0124, 0.707], ["Si", 0.0991, 0.1635, 0.9441], ["O", 0.1646, 0.1245, 0.9153], ["Si", 0.7108, 0.7167, 0.6586], ["O", 0.3257, 0.6568, 0.9642], ["O", 0.1793, 0.8463, 0.9672], ["O", 0.9881, 0.5014, 0.6467], ["O", 0.8038, 0.1547, 0.9645], ["O", 0.4702, 0.9909, 0.9652], ["O", 0.0084, 0.1953, 0.7587], ["Si", 0.6862, 0.5847, 0.8405], ["Al", 0.7254, 0.1165, 0.8755], ["N", 0.2213, 0.3151, 0.962], ["Si", 0.9999, 0.5042, 0.6829], ["Al", 0.6498, 0.3301, 0.9261], ["Si", 0.8056, 0.1536, 0.9292], ["O", 0.9048, 0.9354, 0.7922], ["O", 0.9881, 0.995, 0.6422], ["Al", 0.9774, 0.8008, 0.8067], ["O", 0.6468, 0.9414, 0.8469], ["N", 0.8428, 0.4266, 0.7029], ["Al", 0.7865, 0.6203, 0.7672], ["O", 0.5205, 0.9905, 0.6438], ["O", 0.7104, 0.7171, 0.754], ["Si", 0.1168, 0.0614, 0.6665], ["O", 0.6454, 0.318, 0.9644], ["O", 0.095, 0.4311, 0.6929], ["N", 0.56, 0.0017, 0.7908], ["O", 0.8485, 0.1628, 0.7022], ["Si", 0.5449, 0.7691, 0.8309], ["O", 0.1215, 0.4819, 0.8527], ["O", 0.9864, 0.535, 0.9614], ["Si", 0.9093, 0.6086, 0.9414], ["Si", 0.2355, 0.9622, 0.8442], ["Si", 0.323, 0.9843, 0.953], ["Al", 0.4951, 0.8296, 0.661], ["Si", 0.3382, 0.6569, 0.928], ["O", 0.6448, 0.1664, 0.8442], ["Si", 0.1674, 0.8327, 0.6799], ["O", 0.315, 0.3877, 0.6913], ["O", 0.072, 0.6786, 0.8137], ["O", 0.7538, 0.0054, 0.9084], ["Si", 0.1823, 0.7993, 0.9021], ["O", 0.6731, 0.348, 0.646], ["O", 0.3485, 0.134, 0.8592], ["Al", 0.5264, 0.2344, 0.8303], ["O", 0.6713, 0.8429, 0.9641], ["O", 0.1784, 0.2722, 0.8738], ["N", 0.3779, 0.7449, 0.8256], ["O", 0.985, 0.1982, 0.9246], ["Al", 0.6582, 0.8293, 0.9258], ["O", 0.3389, 0.5082, 0.9193], ["O", 0.5899, 0.4109, 0.8439], ["N", 0.5774, 0.9225, 0.6964], ["Al", 0.9871, 0.1395, 0.794], ["O", 0.3254, 0.9122, 0.6951], ["O", 0.786, 0.5027, 0.9196], ["Si", 0.7489, 0.8565, 0.774]]}, "structure_after_r2scan": {"lattice_angstrom": [[9.228, 5.328, 0.0], [-9.228, 5.328, 0.0], [0.0, 0.0, 45.049]], "sites_fractional": [["Si", 0.9989, 0.5001, 0.6097], ["Si", 0.1689, 0.8326, 0.6076], ["Si", 0.9981, 0.0003, 0.6059], ["Si", 0.1662, 0.3359, 0.6075], ["Si", 0.3338, 0.668, 0.6087], ["Si", 0.3228, 0.1621, 0.6105], ["Si", 0.5057, 0.5084, 0.6127], ["Si", 0.667, 0.8365, 0.6044], ["Si", 0.5035, 0.0025, 0.6073], ["Si", 0.6669, 0.3362, 0.61], ["Si", 0.8372, 0.6712, 0.6064], ["Si", 0.8313, 0.1679, 0.6084], ["C", 0.1659, 0.6649, 0.5947], ["C", 0.3342, 0.0023, 0.5951], ["C", 0.1649, 0.1685, 0.5937], ["C", 0.3369, 0.5025, 0.5957], ["C", 0.4991, 0.8338, 0.5929], ["C", 0.4956, 0.3338, 0.5981], ["C", 0.6675, 0.6679, 0.5937], ["C", 0.8329, 0.0024, 0.5932], ["C", 0.6669, 0.1709, 0.5942], ["C", 0.8339, 0.5018, 0.5949], ["C", 0.0039, 0.8355, 0.5933], ["C", 0.999, 0.3349, 0.5947], ["Si", 0.1663, 0.6657, 0.5528], ["Si", 0.3337, 0.001, 0.5529], ["Si", 0.1669, 0.1672, 0.5523], ["Si", 0.3349, 0.5006, 0.5533], ["Si", 0.4994, 0.833, 0.5518], ["Si", 0.4983, 0.3333, 0.5542], ["Si", 0.6658, 0.6657, 0.5522], ["Si", 0.8334, 0.0009, 0.5518], ["Si", 0.6667, 0.1678, 0.5527], ["Si", 0.8337, 0.4999, 0.5529], ["Si", 0.001, 0.8334, 0.552], ["Si", 0.9995, 0.3338, 0.5528], ["C", 0.1667, 0.5, 0.5386], ["C", 0.3333, 0.8333, 0.5386], ["C", 0.1667, 1.0, 0.5386], ["C", 0.3333, 0.3333, 0.5386], ["C", 0.5, 0.6667, 0.5386], ["C", 0.5, 0.1667, 0.5386], ["C", 0.6667, 0.5, 0.5386], ["C", 0.8333, 0.8333, 0.5386], ["C", 0.6667, 1.0, 0.5386], ["C", 0.8333, 0.3333, 0.5386], ["C", 0.0, 0.6667, 0.5386], ["C", 0.0, 0.1667, 0.5386], ["Si", 0.1667, 0.5, 0.4965], ["Si", 0.3333, 0.8333, 0.4965], ["Si", 0.1667, 1.0, 0.4965], ["Si", 0.3333, 0.3333, 0.4965], ["Si", 0.5, 0.6667, 0.4965], ["Si", 0.5, 0.1667, 0.4965], ["Si", 0.6667, 0.5, 0.4965], ["Si", 0.8333, 0.8333, 0.4965], ["Si", 0.6667, 1.0, 0.4965], ["Si", 0.8333, 0.3333, 0.4965], ["Si", 0.0, 0.6667, 0.4965], ["Si", 0.0, 0.1667, 0.4965], ["C", 0.1667, 0.6667, 0.4825], ["C", 0.3333, 0.0, 0.4825], ["C", 0.1667, 0.1667, 0.4825], ["C", 0.3333, 0.5, 0.4825], ["C", 0.5, 0.8333, 0.4825], ["C", 0.5, 0.3333, 0.4825], ["C", 0.6667, 0.6667, 0.4825], ["C", 0.8333, 0.0, 0.4825], ["C", 0.6667, 0.1667, 0.4825], ["C", 0.8333, 0.5, 0.4825], ["C", 0.0, 0.8333, 0.4825], ["C", 0.0, 0.3333, 0.4825], ["Si", 0.1667, 0.6667, 0.4406], ["Si", 0.3333, 0.0, 0.4406], ["Si", 0.1667, 0.1667, 0.4406], ["Si", 0.3333, 0.5, 0.4406], ["Si", 0.5, 0.8333, 0.4406], ["Si", 0.5, 0.3333, 0.4406], ["Si", 0.6667, 0.6667, 0.4406], ["Si", 0.8333, 0.0, 0.4406], ["Si", 0.6667, 0.1667, 0.4406], ["Si", 0.8333, 0.5, 0.4406], ["Si", 0.0, 0.8333, 0.4406], ["Si", 0.0, 0.3333, 0.4406], ["C", 1.0, 0.5, 0.4268], ["C", 0.1667, 0.8333, 0.4268], ["C", 0.0, 0.0, 0.4268], ["C", 0.1667, 0.3333, 0.4268], ["C", 0.3333, 0.6667, 0.4268], ["C", 0.3333, 0.1667, 0.4268], ["C", 0.5, 0.5, 0.4268], ["C", 0.6667, 0.8333, 0.4268], ["C", 0.5, 1.0, 0.4268], ["C", 0.6667, 0.3333, 0.4268], ["C", 0.8333, 0.6667, 0.4268], ["C", 0.8333, 0.1667, 0.4268], ["Si", 1.0, 0.5, 0.3848], ["Si", 0.1667, 0.8333, 0.3848], ["Si", 0.0, 0.0, 0.3848], ["Si", 0.1667, 0.3333, 0.3848], ["Si", 0.3333, 0.6667, 0.3848], ["Si", 0.3333, 0.1667, 0.3848], ["Si", 0.5, 0.5, 0.3848], ["Si", 0.6667, 0.8333, 0.3848], ["Si", 0.5, 1.0, 0.3848], ["Si", 0.6667, 0.3333, 0.3848], ["Si", 0.8333, 0.6667, 0.3848], ["Si", 0.8333, 0.1667, 0.3848], ["C", 0.1667, 0.6667, 0.3708], ["C", 0.3333, 0.0, 0.3708], ["C", 0.1667, 0.1667, 0.3708], ["C", 0.3333, 0.5, 0.3708], ["C", 0.5, 0.8333, 0.3708], ["C", 0.5, 0.3333, 0.3708], ["C", 0.6667, 0.6667, 0.3708], ["C", 0.8333, 0.0, 0.3708], ["C", 0.6667, 0.1667, 0.3708], ["C", 0.8333, 0.5, 0.3708], ["C", 0.0, 0.8333, 0.3708], ["C", 0.0, 0.3333, 0.3708], ["H", 0.1667, 0.6667, 0.347], ["H", 0.3333, 0.0, 0.347], ["H", 0.1667, 0.1667, 0.347], ["H", 0.3333, 0.5, 0.347], ["H", 0.5, 0.8333, 0.347], ["H", 0.5, 0.3333, 0.347], ["H", 0.6667, 0.6667, 0.347], ["H", 0.8333, 0.0, 0.347], ["H", 0.6667, 0.1667, 0.347], ["H", 0.8333, 0.5, 0.347], ["H", 0.0, 0.8333, 0.347], ["H", 0.0, 0.3333, 0.347], ["Si", 0.9978, 0.5038, 0.9978], ["Si", 0.1657, 0.8314, 0.003], ["Si", 0.9991, 0.0009, 0.0017], ["Si", 0.1784, 0.3315, 0.9988], ["Si", 0.3329, 0.6645, 0.9999], ["Si", 0.3319, 0.1595, 0.0016], ["Si", 0.503, 0.5, 0.0003], ["Si", 0.6674, 0.8326, 0.999], ["Si", 0.4974, 0.9961, 0.0011], ["Si", 0.6621, 0.3283, 0.9995], ["Si", 0.8346, 0.6665, 0.0007], ["Si", 0.8286, 0.1625, 0.0], ["C", 0.1651, 0.6632, 0.0138], ["C", 0.3333, 0.9968, 0.0162], ["C", 0.1675, 0.1641, 0.015], ["C", 0.336, 0.5, 0.0137], ["C", 0.4998, 0.8307, 0.0135], ["C", 0.4976, 0.3306, 0.0137], ["C", 0.6681, 0.6663, 0.0135], ["C", 0.832, 0.9992, 0.0143], ["C", 0.6647, 0.1642, 0.0141], ["C", 0.8308, 0.4967, 0.0135], ["C", 0.9992, 0.8335, 0.0145], ["C", 0.0034, 0.3339, 0.0097], ["Si", 0.1661, 0.6655, 0.0559], ["Si", 0.3335, 0.9996, 0.057], ["Si", 0.1669, 0.1664, 0.0564], ["Si", 0.3336, 0.4997, 0.0558], ["Si", 0.5, 0.8328, 0.0557], ["Si", 0.4995, 0.3328, 0.0559], ["Si", 0.6668, 0.6666, 0.0557], ["Si", 0.8325, 0.9996, 0.056], ["Si", 0.666, 0.166, 0.056], ["Si", 0.8327, 0.4991, 0.0556], ["Si", 0.9996, 0.8336, 0.0564], ["Si", 0.001, 0.3339, 0.0547], ["C", 0.1667, 0.5, 0.0697], ["C", 0.3333, 0.8333, 0.0697], ["C", 0.1667, 1.0, 0.0697], ["C", 0.3333, 0.3333, 0.0697], ["C", 0.5, 0.6667, 0.0697], ["C", 0.5, 0.1667, 0.0697], ["C", 0.6667, 0.5, 0.0697], ["C", 0.8333, 0.8333, 0.0697], ["C", 0.6667, 1.0, 0.0697], ["C", 0.8333, 0.3333, 0.0697], ["C", 0.0, 0.6667, 0.0697], ["C", 0.0, 0.1667, 0.0697], ["Si", 0.1667, 0.5, 0.1118], ["Si", 0.3333, 0.8333, 0.1118], ["Si", 0.1667, 1.0, 0.1118], ["Si", 0.3333, 0.3333, 0.1118], ["Si", 0.5, 0.6667, 0.1118], ["Si", 0.5, 0.1667, 0.1118], ["Si", 0.6667, 0.5, 0.1118], ["Si", 0.8333, 0.8333, 0.1118], ["Si", 0.6667, 1.0, 0.1118], ["Si", 0.8333, 0.3333, 0.1118], ["Si", 0.0, 0.6667, 0.1118], ["Si", 0.0, 0.1667, 0.1118], ["C", 0.1667, 0.6667, 0.1258], ["C", 0.3333, 0.0, 0.1258], ["C", 0.1667, 0.1667, 0.1258], ["C", 0.3333, 0.5, 0.1258], ["C", 0.5, 0.8333, 0.1258], ["C", 0.5, 0.3333, 0.1258], ["C", 0.6667, 0.6667, 0.1258], ["C", 0.8333, 0.0, 0.1258], ["C", 0.6667, 0.1667, 0.1258], ["C", 0.8333, 0.5, 0.1258], ["C", 0.0, 0.8333, 0.1258], ["C", 0.0, 0.3333, 0.1258], ["Si", 0.1667, 0.6667, 0.1677], ["Si", 0.3333, 0.0, 0.1677], ["Si", 0.1667, 0.1667, 0.1677], ["Si", 0.3333, 0.5, 0.1677], ["Si", 0.5, 0.8333, 0.1677], ["Si", 0.5, 0.3333, 0.1677], ["Si", 0.6667, 0.6667, 0.1677], ["Si", 0.8333, 0.0, 0.1677], ["Si", 0.6667, 0.1667, 0.1677], ["Si", 0.8333, 0.5, 0.1677], ["Si", 0.0, 0.8333, 0.1677], ["Si", 0.0, 0.3333, 0.1677], ["C", 1.0, 0.5, 0.1815], ["C", 0.1667, 0.8333, 0.1815], ["C", 0.0, 0.0, 0.1815], ["C", 0.1667, 0.3333, 0.1815], ["C", 0.3333, 0.6667, 0.1815], ["C", 0.3333, 0.1667, 0.1815], ["C", 0.5, 0.5, 0.1815], ["C", 0.6667, 0.8333, 0.1815], ["C", 0.5, 1.0, 0.1815], ["C", 0.6667, 0.3333, 0.1815], ["C", 0.8333, 0.6667, 0.1815], ["C", 0.8333, 0.1667, 0.1815], ["Si", 1.0, 0.5, 0.2236], ["Si", 0.1667, 0.8333, 0.2236], ["Si", 0.0, 0.0, 0.2236], ["Si", 0.1667, 0.3333, 0.2236], ["Si", 0.3333, 0.6667, 0.2236], ["Si", 0.3333, 0.1667, 0.2236], ["Si", 0.5, 0.5, 0.2236], ["Si", 0.6667, 0.8333, 0.2236], ["Si", 0.5, 1.0, 0.2236], ["Si", 0.6667, 0.3333, 0.2236], ["Si", 0.8333, 0.6667, 0.2236], ["Si", 0.8333, 0.1667, 0.2236], ["C", 0.1667, 0.6667, 0.2376], ["C", 0.3333, 0.0, 0.2376], ["C", 0.1667, 0.1667, 0.2376], ["C", 0.3333, 0.5, 0.2376], ["C", 0.5, 0.8333, 0.2376], ["C", 0.5, 0.3333, 0.2376], ["C", 0.6667, 0.6667, 0.2376], ["C", 0.8333, 0.0, 0.2376], ["C", 0.6667, 0.1667, 0.2376], ["C", 0.8333, 0.5, 0.2376], ["C", 0.0, 0.8333, 0.2376], ["C", 0.0, 0.3333, 0.2376], ["H", 0.1667, 0.6667, 0.2613], ["H", 0.3333, 0.0, 0.2613], ["H", 0.1667, 0.1667, 0.2613], ["H", 0.3333, 0.5, 0.2613], ["H", 0.5, 0.8333, 0.2613], ["H", 0.5, 0.3333, 0.2613], ["H", 0.6667, 0.6667, 0.2613], ["H", 0.8333, 0.0, 0.2613], ["H", 0.6667, 0.1667, 0.2613], ["H", 0.8333, 0.5, 0.2613], ["H", 0.0, 0.8333, 0.2613], ["H", 0.0, 0.3333, 0.2613], ["O", 0.8197, 0.6436, 0.8642], ["Al", 0.6771, 0.3568, 0.6833], ["O", 0.5897, 0.4366, 0.6997], ["Al", 0.1881, 0.6494, 0.84], ["O", 0.0112, 0.4886, 0.7551], ["O", 0.7675, 0.7855, 0.6898], ["O", 0.8422, 0.1255, 0.8079], ["O", 0.3642, 0.9857, 0.8199], ["O", 0.0982, 0.6726, 0.6928], ["O", 0.5059, 0.5007, 0.9636], ["O", 0.1684, 0.3413, 0.6431], ["O", 0.4883, 0.7818, 0.9152], ["O", 0.5625, 0.2338, 0.7906], ["O", 0.3254, 0.1265, 0.965], ["Si", 0.8553, 0.4012, 0.7387], ["O", 0.579, 0.6364, 0.8462], ["O", 0.1166, 0.2416, 0.8196], ["Si", 0.4905, 0.5004, 0.6882], ["N", 0.5473, 0.5558, 0.6511], ["Al", 0.6492, 0.8048, 0.7137], ["O", 0.8523, 0.6757, 0.9645], ["O", 0.4874, 0.0601, 0.7401], ["O", 0.7399, 0.4374, 0.7535], ["O", 0.2965, 0.9494, 0.9175], ["O", 0.7812, 0.6251, 0.8091], ["Si", 0.0884, 0.3045, 0.8491], ["Si", 0.3789, 0.4085, 0.94], ["O", 0.0984, 0.9326, 0.8277], ["N", 0.2014, 0.8052, 0.8654], ["Si", 0.5966, 0.1392, 0.7672], ["O", 0.0041, 0.0206, 0.9652], ["O", 0.0059, 0.7375, 0.9136], ["Al", 0.7337, 0.1061, 0.6768], ["O", 0.7408, 0.7264, 0.9125], ["O", 0.6247, 0.7846, 0.7987], ["O", 0.2767, 0.134, 0.6466], ["Si", 0.8713, 0.7588, 0.891], ["O", 0.4342, 0.3227, 0.9165], ["O", 0.6644, 0.8319, 0.6422], ["Al", 0.869, 0.1245, 0.7387], ["O", 0.9575, 0.9234, 0.8805], ["O", 0.1039, 0.9292, 0.6876], ["O", 0.3489, 0.6835, 0.6447], ["O", 0.8377, 0.6936, 0.6425], ["O", 0.9237, 0.1817, 0.8659], ["O", 0.0934, 0.1616, 0.6869], ["Si", 0.3915, 0.8652, 0.7991], ["Al", 0.097, 0.6544, 0.7731], ["Al", 0.004, 0.1001, 0.8892], ["O", 0.7676, 0.2209, 0.7532], ["O", 0.9768, 0.7244, 0.7689], ["Al", 0.3017, 0.2119, 0.8891], ["O", 0.2812, 0.7888, 0.7724], ["O", 0.5011, 0.6345, 0.7073], ["O", 0.7374, 0.933, 0.7468], ["O", 0.8251, 0.1618, 0.6439], ["O", 0.6048, 0.1665, 0.69], ["O", 0.2032, 0.6623, 0.9147], ["Si", 0.6826, 0.0497, 0.8185], ["O", 0.1749, 0.827, 0.6435], ["Si", 0.1682, 0.3312, 0.6788], ["N", 0.7147, 0.2008, 0.9085], ["Si", 0.4951, 0.0117, 0.7059], ["Si", 0.0984, 0.1578, 0.9442], ["O", 0.1564, 0.1085, 0.9157], ["Si", 0.7126, 0.7141, 0.658], ["O", 0.3263, 0.6547, 0.9639], ["O", 0.1776, 0.842, 0.9665], ["O", 0.9961, 0.5004, 0.646], ["O", 0.8032, 0.1477, 0.9641], ["O", 0.4692, 0.9877, 0.9646], ["O", 0.0184, 0.1681, 0.7588], ["Si", 0.6855, 0.5659, 0.8401], ["Al", 0.7282, 0.1043, 0.8747], ["N", 0.2198, 0.3115, 0.9613], ["Si", 0.0133, 0.5034, 0.682], ["Al", 0.6638, 0.3217, 0.9262], ["Si", 0.8076, 0.1431, 0.9289], ["O", 0.9037, 0.9129, 0.7922], ["O", 0.9921, 0.994, 0.6418], ["Al", 0.9786, 0.7837, 0.8062], ["O", 0.651, 0.9277, 0.8464], ["N", 0.8556, 0.4206, 0.7014], ["Al", 0.7869, 0.6, 0.7671], ["O", 0.5178, 0.9878, 0.6428], ["O", 0.7087, 0.6951, 0.7544], ["Si", 0.1214, 0.0575, 0.6659], ["O", 0.6481, 0.3153, 0.9639], ["O", 0.1105, 0.4326, 0.6919], ["N", 0.5665, 0.9928, 0.7899], ["O", 0.8615, 0.154, 0.7031], ["Si", 0.546, 0.7551, 0.8304], ["O", 0.1243, 0.4684, 0.8513], ["O", 0.9891, 0.5306, 0.9611], ["Si", 0.912, 0.6035, 0.9412], ["Si", 0.2392, 0.9549, 0.8447], ["Si", 0.3213, 0.98, 0.9527], ["Al", 0.499, 0.8309, 0.6595], ["Si", 0.3408, 0.654, 0.928], ["O", 0.6538, 0.1553, 0.8431], ["Si", 0.175, 0.832, 0.6791], ["O", 0.3259, 0.3785, 0.6906], ["O", 0.0747, 0.665, 0.8133], ["O", 0.7609, 0.9954, 0.9079], ["Si", 0.1842, 0.7929, 0.9016], ["O", 0.677, 0.348, 0.6453], ["O", 0.34, 0.119, 0.8613], ["Al", 0.5307, 0.2157, 0.8285], ["O", 0.6729, 0.8373, 0.9637], ["O", 0.1756, 0.2587, 0.8743], ["N", 0.3807, 0.7372, 0.8251], ["O", 0.9864, 0.1939, 0.9241], ["Al", 0.6599, 0.82, 0.9257], ["O", 0.3387, 0.5054, 0.9186], ["O", 0.5902, 0.3918, 0.8429], ["N", 0.5837, 0.9204, 0.6951], ["Al", 0.9934, 0.1173, 0.7944], ["O", 0.3347, 0.9183, 0.6935], ["O", 0.7933, 0.4952, 0.9186], ["Si", 0.7488, 0.8361, 0.7737]]}, "definitions": "The barrier for holes is the channel's valence edge less the insulator's, and that for electrons is the insulator's conduction edge less the channel's. By our own rule, the glass's valence edge passes over one filled level for every 20 anions, which in oxides usually puts it 0.2 to 0.7 eV under the highest, and with nitrogen can put it further. Its conduction edge passes over up to as many empty levels that are spread over fewer than ten atoms.", "run_times": ["r²SCAN and HSE06 on the channel's crystal (8 atoms): 8 s on 16 vCPUs (Intel Xeon).", "melt, quench and vibrations of the glass with PET-MAD, 6 runs (122 atoms): 3,260 to 3,949 s each on 4 vCPUs (AMD EPYC).", "r²SCAN relaxation of the glass in the DFT code, 6 runs (122 atoms): 110 to 464 s each on 16 vCPUs (AMD EPYC, Intel Xeon).", "levels of the glass in the DFT code, once with HSE06 and twice with dielectric-dependent PBE0, 6 runs (122 atoms): 209 to 330 s each on 16 vCPUs (AMD EPYC, Intel Xeon).", "melt and quench of the insulator on the channel with PET-MAD, 10 runs (288 atoms): 616 to 1,134 s each on 16 vCPUs (Intel Xeon).", "r²SCAN relaxation of the stack in the DFT code, 10 runs (384 atoms): 142 to 555 s each on 16 vCPUs (AMD EPYC, Intel Xeon)."]}